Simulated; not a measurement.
{"formula": "Mn3Al9Ge", "space_group": "P6_3/mmc", "property": "electric field gradients and quadrupole couplings", "method": {"name": "r²SCAN", "program": "dft", "known_error": "In our tests on 74 crystals, none a known magnet or with a U, 83 quadrupole couplings lay typically 10% from the measured ones, but small ones can be far off, and in four salts with nearly degenerate d orbitals Fe's Mössbauer splittings were mostly 1.6 to 3 times too large."}, "notes": ["The gradients are for atoms at rest. Vzz is the tensor's principal value of largest size. A coupling is the size of eQVzz/h, for the isotope's tabulated quadrupole moment Q (Stone, IAEA, INDC(NDS)-0833, 2021). A site's number counts its element's sites in the structure's order.", "The gradients are those of the magnetic state, whose order, uneven filling of the orbitals or slight distortion can give a site a gradient or an asymmetry that the structure's symmetry forbids. Where it makes a site's atoms differ, the largest is given. An NQR line leaves out the hyperfine field of that order, which would split it.", "The remaining notes are on the crystal's structure and ground state.", "r²SCAN can give a metal moments that are too large, or that the real one lacks, and can choose the wrong order."], "caution": "Some of these results are doubtful; see the notes after them.", "values": {"sites": {"Mn": {"Vzz_1e21_V_per_m2": 1.85, "asymmetry": 0.83, "isotope": "55Mn", "quadrupole_coupling_size_MHz": 14.7, "highest_NQR_line_MHz": 4.0}, "Al1": {"Vzz_1e21_V_per_m2": -3.75, "asymmetry": 0.24, "Vzz_axis": "at right angles to c (towards a neighbouring Mn)", "isotope": "27Al", "quadrupole_coupling_size_MHz": 13.3, "highest_NQR_line_MHz": 3.95}, "Al2": {"Vzz_1e21_V_per_m2": -0.69, "asymmetry": 0.12, "Vzz_axis": "at 40° to its shortest bond (to Mn)", "isotope": "27Al", "quadrupole_coupling_size_MHz": 2.46, "highest_NQR_line_MHz": 0.737}, "Ge": {"Vzz_1e21_V_per_m2": -13.4, "asymmetry": 0.0, "isotope": "73Ge", "quadrupole_coupling_size_MHz": 63.3, "highest_NQR_line_MHz": 10.5}}}, "structure": {"cell": {"a": 7.532, "c": 7.771}, "sites": [["Mn", "6h", 0.1186, 0.2372, 0.25], ["Al", "6h", 0.4587, 0.9174, 0.25], ["Al", "12k", 0.2051, 0.4102, 0.562], ["Ge", "2a", 0, 0, 0]], "relaxed_in": "r²SCAN", "starting_structure": "a guess, made by putting other elements into another crystal's structure, and relaxing or resizing it with learned potentials"}, "ground_state": {"method": "r²SCAN", "program": "dft", "energy_above_hull_meV_per_atom": 33, "magnetic_order": "antiferromagnetic", "kind_of_order_is_decided_in_this_method": false}, "notes_on_the_results": {"notes": ["By Löwdin's projections, Al1's p orbital along the axis of Vzz holds 0.85 electrons, and the two across it 0.69 each on average; Al2's p orbital along the axis of Vzz holds 0.76 electrons, and the two across it 0.70 each on average. These counts move charge from anions to cations, so they compare only between sites with like neighbours, and to about 0.03 electron. In our tests an imbalance of under 0.2 electron followed the gradient poorly.", "At Mn and Ge, a coarser mesh of k-points may change the gradient by up to a quarter, or by 0.04 × 10²¹ V/m² where it is small.", "Where the asymmetry is near 1, Vzz's sign and axis say little.", "The remaining notes are on the crystal's structure and ground state.", "The magnetic order is undecided, since the lowest states are too close to rank with confidence."]}, "run_times": {"this_property": ["r²SCAN single point with electric field gradients, 2 runs (26 atoms, spin-polarised): 42 s (6×6×6 k-mesh) and 52 s (7×7×7 k-mesh) on 16 vCPUs (AMD EPYC).", "r²SCAN single point (26 atoms, 7×7×7 k-mesh, spin-polarised): 59 s on 16 vCPUs (AMD EPYC).", "Together these used 41 vCPU-minutes."]}}